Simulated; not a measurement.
{"fragment": "SiH3SiH2", "formula": "Si2H5", "covered_by": "(Cp)*, 7 in the cell, or 3.9 a nm²", "abbreviations": {"Cp": "cyclopentadienyl, C5H5"}, "face": "C54-TiSi₂(111)", "about": "Part of a network of reactions for the thermal atomic layer deposition of TiSi2 on itself. The slab was cut from the crystal at rev-vdW-DF2's lattice (a = 4.805, b = 8.267, c = 8.541 Å), and is 6.9 Å thick, with its lowest 42% of atoms held and Si outermost. In rev-vdW-DF2 it had the lowest surface energy of 26 endings of 9 low-index faces that aren't polar, each in its smallest cell, at chemical potentials midway between those of the film's equilibria with its two neighbouring solids. In rev-vdW-DF2's tests of this slab with Cl, CO and an adatom, a finer k-mesh than the energies' moved an energy of adsorption by up to 0.01 eV (1.1%), a wider cell (where the site was the same) by 0.006 eV (0.5%), and more held layers by 0.04 eV (3.5%), where the percentages are of those energies' mean size. The film is taken to be this form of the crystal, though it may grow in another, or be amorphous.", "method": "Plane-wave PAW DFT in our DFT code. rev-vdW-DF2 made the structures and vibrations, from starts that learned potentials proposed, and r²SCAN+rVV10, optB88-vdW and RPBE are single points on those structures. optB88-vdW is close kin to rev-vdW-DF2, so their agreement shows little. RPBE has no dispersion, so it binds large fragments too weakly, to the slab and to each other. A star marks what is adsorbed. Energies are electronic, with no zero-point energy unless they say so. PET-MAD ran with D3 dispersion. The slab is Ti32Si64, with its lowest 40 atoms held, in a cell of 1.82 nm² by 25 Å, with a dipole correction. Its k-mesh is 2×2 shifted for structures and 2×2 shifted for energies, which are extrapolated from a Gaussian smearing of 0.2 eV. Each energy had a search for lower electronic states. rev-vdW-DF2's also tested for a magnet, and the other methods have spin only where it found one. In a bond or a structure the slab's atoms are marked (s) and the layer's (l), and z is from the slab's highest atom under the layer alone. Atoms count as bonded within 1.22 times the sum of their covalent radii plus 0.1 Å, and hollows of different stacking aren't told apart. Wavenumbers are with the slab held still, so by the reduced mass the stretch of a bond to one of its atoms is too low, by up to about half where that atom is much the lighter. The layer is held still too, so the stretch of a heavy atom's bond to one of its light atoms can be several times too low. The layer's copies are spectators, and whatever the equation names is added to them. Every structure has that same count, which stay whole on the slab but are arranged anew, and its energy is taken against the layer alone, as its own search arranged it, which needn't be the lowest way. What is added can squeeze the spectators into the rest of a small cell, which can cost more than on a wide face at this coverage. Only a metal atom that is added, bare or in a complex, may bond to spectators, and not if one of its ligands is their like. Any other bond to one counts as another species, and so as another step. Whether such a layer would form, or last at a process's temperature, isn't tested here.", "the_layer_alone_in_rev-vdW-DF2": {"copies_by_their_bonds": {"C to 1 Si": 6, "C to 1 Si and 1 Ti; H to 1 Ti": 1}}, "known_errors": ["Against 9 binding energies of H, O and small molecules on Ru, Rh and Ir, derived from measurements, the mean absolute error was 0.33 eV (29% of the mean size) in rev-vdW-DF2, 0.49 (43%) in r²SCAN+rVV10, 0.33 (29%) in optB88-vdW and 0.29 (25%) in RPBE. In rev-vdW-DF2, all of them were too strong. RPBE's error is mostly that of NH₃ and two alkanes, which it binds too weakly or not at all. In rev-vdW-DF2, 7 differences between them of over 0.2 eV (0.61 on average) were 25% off, and 100% had the right sign. So rev-vdW-DF2 missed our pass mark (0.2 eV and 25%, with differences under 50% off and 85% right in sign). Trends between faces are barely tested. No measured case had a halogen, a precursor or a large ligand, or was on Mo or a compound.", "That check is of clean faces. Among spectators only two values were checked, water's binding among O on Ru and CO's barrier to burning among O on Rh (with 0.44 of a layer, against the measured 0.5), and the mean absolute error was 0.18 eV (20% of the mean size) in rev-vdW-DF2, 0.33 (37%) in r²SCAN+rVV10, 0.18 (21%) in optB88-vdW and 0.27 (30%) in RPBE. These are too few for a pass.", "A lower arrangement may exist. A fragment that is no step's reactant has seldom had such a start.", "Of 161 random states and tops on covered faces, a search twice as long from another seed found one lower by over 0.1 eV for 29 (18%), by 1.12 eV at most, and only a higher one for 25. It found one for 1 of the 2 that had none.", "In 14 random cases with no spin in the narrower cells, VASP's r²SCAN+rVV10 gave the saddles' heights over their two ends within 0.008 eV of this program's on average (1.0% of their mean size), and 0.04 eV at worst."], "search": "The learned potential PET-MAD relaxed 72 starts, and then 32 changes to the lowest. Some were set aside, as a spectator rose out of contact with the slab (20 starts); it bonded to a spectator (14 starts); two spectators came within bonding distance (5 starts); one of the slab's atoms left its site (3 starts); a spectator broke up (1 start); it broke up (1 start). Another learned potential relaxed the lowest again. DFT relaxed 4 of the proposed structures.", "reaction": "2 SiH4(g) → SiH3SiH2* + 1.5 H2(g)", "its_energy_eV": {"covered": {"rev-vdW-DF2": 0.26, "r²SCAN+rVV10": 0.29, "optB88-vdW": 0.26, "RPBE": 1.51, "range": "1.25 eV, 216% of their mean size (0.03 eV without RPBE)", "signs": "agree"}, "clean": {"rev-vdW-DF2": -0.53, "r²SCAN+rVV10": -0.53, "optB88-vdW": -0.48, "RPBE": 0.12}}, "rise_from_the_clean_face_eV": {"rev-vdW-DF2": 0.8, "r²SCAN+rVV10": 0.82, "optB88-vdW": 0.74, "RPBE": 1.38, "range": "0.64 eV, 68% of their mean size (0.08 eV without RPBE)", "signs": "agree"}, "in_rev-vdW-DF2": {"bonded": "Si to 1 Si and 1 Ti; H to 1 Ti", "bonded_on_the_clean_face": "Si to 1 Si and 1 Ti; H to 1 Ti", "bonds_to_the_slab_Å": {"Si1–Si(s)": [2.35], "Si1–Ti(s)": [2.95], "H2–Ti(s)": [1.98]}, "own_bonds_Å": {"Si1–H2": 1.56, "Si1–H3": 1.49, "Si1–Si4": 2.38, "Si4–H5": 1.49, "Si4–H6": 1.49, "Si4–H7": 1.5}, "bader_charge_e": -0.1, "bader_charges_e": {"Si1": 1.15, "H2": -0.67, "H3": -0.63, "Si4": 2.0, "H5": -0.64, "H6": -0.65, "H7": -0.65}, "work_function_eV": {"the_layer_alone": 4.3, "with_it": 4.18}, "wavenumbers_cm-1": "72 121 133 166 248 275 392 421 476 519 673 715 840 905 941 1070 1738 2139 2156 2166 2200", "to_the_nearest_spectators_Å": ["H5–H(l) 2.50", "Si4–H(l) 2.80", "Si1–C(l) 3.12"], "structure_Å": "Si1 0.00 0.00 1.42; H2 1.37 -0.19 0.70; H3 -0.35 1.45 1.37; Si4 0.74 -0.45 3.63; H5 1.15 -1.87 3.83; H6 -0.27 -0.08 4.65; H7 1.93 0.42 3.87; Ti(s) 1.18 -0.40 -1.26; Si(s) -1.31 -1.37 0.03; H(l) 1.34 -3.41 1.86; H(l) 2.98 -1.37 2.23; C(l) -2.72 -1.12 2.45"}, "notes": ["Some of the clean face's values are from a cell of another width."], "notes_on_the_results": {"doubts": ["SiH3SiH2*, with the layer, moves an atom of the slab by about 0.76 Å, so it doesn't simply lie on the face as that was cut."]}, "run_times": ["a search for a fragment's layers with the learned potential PET-MAD (216 atoms): 9,488 s on 16 vCPUs (AMD EPYC).", "anneals by molecular dynamics, and relaxations with a learned potential, and not DFT (166 atoms): 108 s on one shared H100.", "relaxations with a learned potential, and not DFT, 2 runs (166 to 173 atoms): 3 s each on one shared H100.", "rev-vdW-DF2 relaxation of a slab in our DFT code, 8 runs (166 to 173 atoms): 251 to 657 s each on 16 vCPUs (AMD EPYC, Intel Xeon).", "rev-vdW-DF2 single point on a slab in our DFT code, with a search for lower electronic states, 3 runs (166 to 173 atoms): 70 to 364 s each on 16 vCPUs (AMD EPYC).", "a search for a fragment's poses with the learned potential PET-MAD (103 atoms): 373 s on 16 vCPUs (Intel Xeon).", "a search for a fragment's poses among spectators with the learned potential PET-MAD (173 atoms): 1,534 s on 16 vCPUs (Intel Xeon).", "r²SCAN+rVV10 single point on a slab in our DFT code, with a search for lower electronic states, 2 runs (166 to 173 atoms): 147 to 175 s each on 16 vCPUs (AMD EPYC, Intel Xeon).", "optB88-vdW single point on a slab in our DFT code, with a search for lower electronic states, 2 runs (166 to 173 atoms): 43 to 44 s each on 16 vCPUs (AMD EPYC).", "RPBE single point on a slab in our DFT code, with a search for lower electronic states, 2 runs (166 to 173 atoms): 40 to 61 s each on 16 vCPUs (AMD EPYC, Intel Xeon).", "rev-vdW-DF2 force constants of an adsorbate by finite differences in our DFT code, 2 runs (173 atoms): 326 to 401 s each on 16 vCPUs (AMD EPYC)."]}